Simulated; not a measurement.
{"formula": "Ba7Pd(BO3)6", "space_group": "R-3", "property": "surface energy and band edges", "of": {"face": "(1 1 -2 0)", "termination": "half a plane of Ba2O2, with Ba at 0.70 Å beneath it as cut"}, "method": {"name": "r²SCAN on a slab, with HSE06 for the band edges that are marked so", "program": "dft", "known_error": "In our tests on ten faces, ionisation energies were on average 0.4 eV off in HSE06 and 0.8 in r²SCAN, and up to 1.1 and 1.7 too low (MgO), and seven faces' affinities 0.3 and 0.4 eV off on average, and up to 0.9 and 1.2; the surface energy is untested."}, "notes": ["The band edges are the crystal's own, and leave out the face's states in the gap.", "The cut leaves half of one plane on each side, and a face that ends in a whole plane can have very different values.", "The cut breaks 22.2 Ba–O (2.66 to 3.03 Å) bonds per nm², for the two new faces together.", "The slab is bare and stoichiometric. A learned potential (PET-OMat) chose its cut and starting positions, from which r²SCAN relaxed it, with its middle held. A reconstruction may have been missed.", "The remaining notes are on the crystal's structure and ground state.", "In our tests on compounds of Rh, Ir, Pd, Pt or Au with oxygen or a halogen, the gap in r²SCAN was typically 30 to 50% narrower than HSE06's, which may itself be too wide."], "caution": "Some of these results are doubtful; see the notes after them.", "values": {"surface_energy_J_per_m2": 0.82, "ionisation_energy_eV": 3.86, "electron_affinity_eV": 1.89, "ionisation_energy_hse06_eV": 4.64, "electron_affinity_hse06_eV": 1.63, "gap_at_face_eV": 1.75, "filled_surface_states_above_valence_top_eV": 0.22, "tensile_surface_stress_averaged_over_directions_N_per_m": 0.7, "outer_atoms_move_out_from_slab_middle_A": {"O": -0.12, "Ba": -0.26}}, "structure": {"cell": {"a": 13.068, "c": 9.537}, "sites": [["Ba", "3a", 0, 0, 0], ["Ba", "18f", 0.0365, 0.4678, 0.2994], ["Pd", "3b", 0, 0, 0.5], ["B", "18f", 0.057, 0.1881, 0.2545], ["O", "18f", 0.0096, 0.254, 0.2056], ["O", "18f", 0.0278, 0.1485, 0.3949], ["O", "18f", 0.0345, 0.866, 0.179]], "relaxed_in": "r²SCAN", "starting_structure": "a guess, made by putting other elements into another crystal's structure, and relaxing or resizing it with learned potentials", "slab": {"atoms": 96, "thickness_A": 19.6, "surface_cell": {"a": 8.19, "b": 9.54, "gamma": 67.2}}}, "ground_state": {"method": "r²SCAN", "program": "dft", "energy_above_hull_meV_per_atom": 0, "magnetic_order": "none"}, "notes_on_the_results": {"notes": ["Relaxing moves Ba atoms by up to 1.4 Å, so the values are of a face that has rearranged, and may no longer end as it was cut."]}, "run_times": {"this_property": ["The learned potential PET-OMat, first guess at the structure, which DFT may not use (32 atoms): 14 s on 4 vCPUs (AMD EPYC).", "The learned potential PET-OMat, screening and relaxations of candidate slabs, 5 runs: from 3.4 min (at most 128 atoms, 1 face) to 25 min (at most 128 atoms, 13 faces) on 16 vCPUs, summing to 48 min.", "r²SCAN single point, 19 runs: from 20 s (64 atoms, 9 k-points, cell with vacuum) to 35 min (192 atoms, 24 k-points, cell with vacuum) on 16 vCPUs, summing to 1.7 h.", "r²SCAN single point, 3 runs (32 atoms): from 15 s (36 k-points) to 51 s (45 k-points) on 4 vCPUs, summing to 81 s.", "r²SCAN relaxation in a fixed cell, 4 runs (4 k-points, cell with vacuum): from 26 s (64 atoms, 8 steps) to 58 s (96 atoms, 7 steps) on 16 vCPUs, summing to 2.5 min.", "r²SCAN single point with band energies, 2 runs (96 atoms, 9 k-points, cell with vacuum): 51 s (bands at 17 k-points) and 4.2 min (bands at 20 k-points) on 16 vCPUs.", "r²SCAN single point with band energies (32 atoms, 3×3×3 k-mesh, bands at 1 k-point): 15 s on 4 vCPUs (Intel Xeon).", "HSE06 single point with band energies (32 atoms, 3×3×3 k-mesh, bands at 2 k-points): 34 s on 16 vCPUs (AMD EPYC).", "HSE06 single point, 2 runs (64 atoms, 4 k-points, cell with vacuum): 1.8 to 2.8 min each on 16 vCPUs (Intel Xeon).", "Together these used 44 vCPU-hours.", "These runs were for 6 cuts of its faces together."]}}